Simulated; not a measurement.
{"formula": "LaCuAgSn2", "space_group": "I-4m2", "property": "orbital make-up of the electronic states", "method": {"name": "r²SCAN, with Löwdin's projections of the states", "program": "our DFT code", "known_error": "In our tests on 61 crystals, our DFT code and VASP agreed within 0.05 eV on a centre and 1 point on a share nine times in ten, but another choice of orbitals often changes a share by 10 to 60% of itself, and typically moves a centre by 0.1 eV, or by 0.3 for an early metal's d and 0.7 for a metal's p."}, "notes": ["Our DFT code projects the states on free atoms' orbitals, made orthogonal by Löwdin's method, and our own script averages over energy, so counts and shares are approximate.", "A shell's centre is the mean energy of the middle 80% of its filled states, over all its element's atoms, and its marks are the means around their 10% and 90% points. Its count includes its share of the bonds, so a formally empty shell has one too.", "Energies are from the Fermi level, and states are counted down to −12 eV, or −17 for La 5d, Sn 5s and Sn 5p. A shell may have gaps between its marks, so its centre is a mean and needn't be a level. Weight in a distant band can pull a mark far out, and the centre too.", "Densities of states are of both spins, and are converged to about 5%, except beside narrow peaks and in dips. Those at the Fermi level are averaged over about 0.1 eV, so beside a steep edge they take in its tail.", "The rest of the states lies in shells that aren't named, such as most elements' outer s, or in no orbital, as between the atoms. Most metals' empty p shells aren't projected on, so their neighbours' counts and shares take in part of that weight.", "The d shell of La is wide enough to take in part of the neighbours' states, so its weight in the filled states and at the Fermi level can be too high.", "The f shell of La is empty in the free atom, so its count is mixed in from other states, and its weight in the filled states and at the Fermi level depends much on the projection.", "These states are calculated without spin–orbit coupling, which would split Sn 5p."], "values": {"filled_shells": {"La 5d": {"electrons_per_atom": 2.2, "centre_eV": -2.18, "lower_mark_eV": -7.0, "upper_mark_eV": -0.4}, "La 4f": {"electrons_per_atom": 0.2, "centre_eV": -1.46, "lower_mark_eV": -4.8, "upper_mark_eV": -0.2}, "Cu 3d": {"electrons_per_atom": 9.8, "centre_eV": -3.02, "lower_mark_eV": -3.5, "upper_mark_eV": -2.1}, "Ag 4d": {"electrons_per_atom": 9.8, "centre_eV": -5.49, "lower_mark_eV": -6.1, "upper_mark_eV": -4.3}, "Sn 5s": {"electrons_per_atom": 1.4, "centre_eV": -7.83, "lower_mark_eV": -9.4, "upper_mark_eV": -2.8}, "Sn 5p": {"electrons_per_atom": 3.1, "centre_eV": -2.83, "lower_mark_eV": -6.1, "upper_mark_eV": -0.8}}, "states_at_the_fermi_level_per_eV_per_atom": 0.28, "mean_states_per_eV_per_atom_in_ranges_from_the_fermi_level": {"−1.5 to 0 eV": 0.49, "−0.3 to 0 eV": 0.33, "0 to 0.3 eV": 0.24, "0 to 1.5 eV": 0.43}, "shares_at_the_fermi_level_percent": {"Sn 5p": 40, "La 5d": 33, "La 4f": 7, "Cu 3d": 6, "Ag 4d": 3, "Sn 5s": 3, "the rest": 8}, "states_at_the_fermi_level_per_eV_per_atom_of_its_element": {"La 5d": 0.47, "La 4f": 0.094, "Cu 3d": 0.079, "Ag 4d": 0.049, "Sn 5s": 0.02, "Sn 5p": 0.28}}, "structure": {"cell": {"a": 4.523, "c": 11.385}, "sites": [["La", "2a", 0, 0, 0], ["Cu", "2c", 0, 0.5, 0.25], ["Ag", "2d", 0, 0.5, 0.75], ["Sn", "4e", 0, 0, 0.377]], "relaxed_in": "r²SCAN", "starting_structure": "a calculated one from the Alexandria database"}, "ground_state": {"method": "r²SCAN", "program": "our DFT code", "energy_above_hull_meV_per_atom": 39, "magnetic_order": "none"}, "notes_on_the_results": {"notes": ["Within 1.5 eV of the Fermi level the density of states, per eV and atom and averaged over about 0.1 eV, is highest (1.10) at the upper end of that range. Within 1.5 eV of the Fermi level it is lowest (0.18) at +0.35 eV."]}, "run_times": {"this_property": ["Our DFT code, r²SCAN single point with density of states (5 atoms, 9×9×9 k-mesh, 16×16×16 k-mesh for the density of states): 68 s on 4 vCPUs (AMD EPYC)."]}}